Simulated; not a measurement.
{"material": "amorphous C₇₂Si₂₁H₇ at 1.979 g/cm³", "nominal_atomic_percent": {"C": 72.0, "H": 7.0, "Si": 21.0}, "how_its_cells_were_made": "Learned potentials (NEPs) cooled 6 melts of about 105 atoms (starting temperature 3700 to 4000 K) at 32 to 140 K/ps, at the stated density. Of several coolings of each, the amorphous one of lowest energy was annealed by the learned potential PET-MAD. The amorphous ones were 6 from NEP89. VASP, in r²SCAN+rVV10 without spin, then relaxed each glass's atoms at 0 K. Springs hindered gas molecules from forming while it was hot. The density is an input. So fast a quench leaves far more dangling bonds than a real film has, and the composition may really crystallise or unmix.", "cells": 6, "density": {"method": "It's an input.", "g_per_cm3": 1.98}, "pressure": {"method": "The static pressure at that density, in r²SCAN+rVV10 by our DFT code.", "known_error": "It was within 1.5 GPa of VASP's in 19 films. It depends on the quench, and isn't a prediction of a deposited film's stress.", "gpa": -1.9}, "thermal_conductivity": {"method": "Calculated by the harmonic theory of Allen and Feldman, in r²SCAN+rVV10 without spin, by our plane-wave PAW DFT code. That relaxed each cell's atoms again at its volume, to 0.003 eV/Å, and found its force constants by perturbation theory, at 500 eV and the k-point (¼, ¼, ¼). They were interpolated to 4×4×4 wavevectors. The long-ranged forces of the Born charges are left out in every cell, where the filled and empty levels at that k-point, which may be a defect's, lie within 0.5 eV, and the levels there are smeared by 0.05 eV. A mode's diffusivity sums its couplings to the others by the heat flux, and we gave that sum's delta function a Gaussian's standard deviation of 2 to 2.2 meV, which is four spacings of the lower half of the modes. The modes have Bose–Einstein statistics, and the structure is frozen at every temperature. Anharmonicity, the long free paths of sound waves, any electrons' heat and a film's interfaces are left out.", "known_error": "It failed its check, and can read far too low. For 17 films of silicon nitride, silicon and carbon at room temperature, it gave a median 0.7 of the measured value, and 0.4 to 1.0 for eight in ten. It told them apart no better than one constant does. Hydrogenated silicon came out at a third of the measured value, and a bulk diamond-like carbon at under a tenth. Three carbon films read 0.8 to 1.5 at room temperature, and 0.4 to 0.9 at 100 K.", "numerical_tests": "In tests on ten networks' cells, more k-points moved the value at 300 K by 1% or less, and the Born charges' forces by up to 3%. Twice the atoms raised silicon's by 11%. VASP's force constants, with our own sum, agreed within about 1% in one cell.", "cautions": ["Some of these results are doubtful; see the notes after them."], "at_300_k_w_per_m_k": 0.989, "its_standard_error_over_the_cells": 0.02, "by_cell_at_300_k_w_per_m_k": {"1": 1.0, "2": 0.948, "3": 1.07, "4": 0.925, "5": 1.02, "6": 0.973}, "thermal_diffusivity_at_300_k_mm2_per_s": 0.626, "by_temperature_w_per_m_k": {"100 K": 0.373, "150 K": 0.588, "200 K": 0.758, "250 K": 0.889, "300 K": 0.989, "400 K": 1.13, "500 K": 1.21, "600 K": 1.27}, "notes_on_the_results": {"cautions": ["In cells 2, 5 and 6, halving or doubling the Gaussian changes the value at 100 K by 11 to 12%."]}}, "minimum_thermal_conductivity": {"method": "Cahill and Pohl's formula, for comparison, with the speeds of sound from Voigt's averages of VASP's r²SCAN+rVV10 elastic constants. For those a learned potential proposed how the ions follow a strain.", "known_error": "For 17 films, the value at 300 K was a median 0.75 of the measured one, and 0.55 to 1.5 for eight in ten. It told them apart no better than one constant does.", "longitudinal_and_transverse_speeds_km_per_s": [9.38, 5.42], "at_300_k_w_per_m_k": 1.5, "at_high_temperature_w_per_m_k": 2.1}, "thermodynamics": {"method": "Our harmonic sums over the same r²SCAN+rVV10 modes of our DFT code, at constant volume.", "known_error": "They weren't checked against measurements. They leave out anharmonicity, expansion, the glass transition and the configurational entropy.", "heat_capacity_j_per_g_k": {"100 K": 0.205, "150 K": 0.37, "200 K": 0.529, "250 K": 0.672, "300 K": 0.799, "400 K": 1.01, "500 K": 1.16, "600 K": 1.27}, "vibrational_entropy_at_300_k_j_per_k_and_mole_of_atoms": 9.03, "zero_point_energy_mev_per_atom": 144.0}, "vibrations": {"method": "Our sums over the same harmonic r²SCAN+rVV10 modes and Allen–Feldman diffusivities of our DFT code, with the cells pooled. A participation ratio is 1 where all atoms share a mode's energy equally.", "known_error": "They weren't checked against measurements. In four cells of various glasses, VASP's wavenumbers agreed within about 5 cm⁻¹ (root mean square). So small a cell describes the lowest band poorly, and overstates a localised mode's participation ratio.", "columns": ["per cent of the modes", "their mean diffusivity in mm²/s", "per cent of the conductivity at 300 K", "their mean participation ratio at Γ"], "by_wavenumber_per_cm": {"0 to 200": [8.6, 1.041, 29.7, 0.29], "200 to 400": [18.2, 0.751, 39.2, 0.37], "400 to 600": [18.0, 0.502, 19.9, 0.37], "600 to 800": [16.2, 0.325, 7.7, 0.32], "800 to 1000": [10.2, 0.254, 2.4, 0.2], "1000 to 1200": [8.1, 0.201, 0.8, 0.18], "1200 to 1400": [10.1, 0.112, 0.3, 0.17], "1400 to 1600": [7.2, 0.054, 0.1, 0.11], "1600 to 1800": [0.6, 0.01, 0.0, 0.06], "1800 to 2000": [0.4, 0.002, 0.0, 0.02], "2000 to 2200": [0.3, 0.0, 0.0, 0.01], "2200 to 2400": [0.2, 0.0, 0.0, 0.01], "2800 to 3000": [0.6, 0.001, 0.0, 0.01], "3000 to 3200": [1.1, 0.0, 0.0, 0.01], "3200 to 3400": [0.3, 0.0, 0.0, 0.01]}}, "run_times": ["r²SCAN+rVV10 relaxation, perturbation theory and Allen–Feldman sums in our DFT code, 6 runs (102 to 106 atoms): 410 to 510 s each on 16 vCPUs (AMD EPYC)."]}